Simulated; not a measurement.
{"series": "The residual resistivity of amorphous Ti–Al–C with about 40 at.% C", "what_changes": "the share of Al, in place of Ti", "about": "These values are gathered from the members' own records, and the series may have further members that aren't given here. A pair of members is compared in the methods that have both. The methods disagree on it if two put it in opposite orders, each by more than any stated margin, and it's otherwise too close to tell if one is within that margin. Signs are counted likewise. A percentage is null where the mean size is within the margin. Agreement between methods doesn't show that they're right.", "quantities": [{"quantity": "the residual resistivity, in µΩ·cm", "methods_and_checks": ["The Kubo–Greenwood formula on plane-wave DFT in VASP, with our own extrapolation from an added scattering rate η to none, in three glasses of about 140 atoms that a learned potential quenched, with their atoms at rest after relaxations by a learned potential and then PBEsol. The cells' scatter leaves a value unsure by several per cent or more, in all the methods alike, so close members' order is unsure. We haven't tested the size of the glass's cell, or the speed of its quench. This method missed its lab check on glasses. r²SCAN (or PBEsol, for one with moments) was off by a factor of 1.5 on average, where our limit for passing is 1.35, against the measured resistivities of 14 amorphous alloys of transition metals with Si, Al or N. It was too low for 12 of them, and sevenfold too low for the richest in Si. It also put two of Ti with Si in the wrong order, among three pairs that differ only in composition. All were of two elements, only one had N, and none had Cu, Ru, Rh, Ir, B, C, O or two transition metals."], "members": [{"member": "12.1 at.% Al", "note": "Up to 14 of a cell's light atoms ended within 1.6 Å of another, and so are bonded to each other.", "r²SCAN": 237.0, "PBEsol": 225.0, "LDA": 224.0}, {"member": "24.3 at.% Al", "note": "Up to 26 of a cell's light atoms ended within 1.6 Å of another, and so are bonded to each other. A relaxation stopped early, with forces of up to 0.11 eV/Å and pressures of up to 0.1 GPa.", "r²SCAN": 265.0, "PBEsol": 246.0, "LDA": 246.0}], "agreement": {"margin": 10.0, "all methods": {"on_each_member's_sign": {"agree": 2, "disagree": 0}, "on_each_pair's_order": {"agree": 1, "disagree": 0}}, "PBEsol against r²SCAN": {"on_each_member's_sign": {"agree": 2, "disagree": 0}, "on_each_pair's_order": {"agree": 1, "disagree": 0}, "mean_difference": -15.5, "mean_absolute_difference_as_percent_of_the_mean_size": 6.2, "mean_absolute_difference_in_changes_between_members_as_percent_of_their_mean_size": 25.0}, "LDA against r²SCAN": {"on_each_member's_sign": {"agree": 2, "disagree": 0}, "on_each_pair's_order": {"agree": 1, "disagree": 0}, "mean_difference": -16.0, "mean_absolute_difference_as_percent_of_the_mean_size": 6.4, "mean_absolute_difference_in_changes_between_members_as_percent_of_their_mean_size": 21.4}}}]}